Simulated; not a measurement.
{"material": "amorphous SiO₂/largely crystalline HfO₂ with an oxide layer of 75% Rb and 25% Y", "family": "dipole layers between amorphous silica and largely crystalline hafnia", "design": {"dopant": "Rb", "codopant": "Y", "share": 25}, "added_cations_1e14_per_cm2": {"Rb": 5.44, "Y": 1.81}, "method": "Learned potentials made this structure. NEP89 quenched the two films, and PET-MAD relaxed them, and then, with every mass set to 25 u, melted the middle of the stack at 5000 K, held it at 3200 K for 4.5 ps, cooled it to 1400 K in 9 ps and then to 100 K, and relaxed it. r²SCAN at 500 eV (PAW, Γ point, dipole correction) then relaxed it for up to 12 steps, towards 0.12 eV/Å. Atoms tagged 0 stayed where the potentials put them, and those tagged 2 moved as one body. The undoped stacks' and crystalline oxides' values were calculated beforehand in the DFT code, with the same PAW files. A threshold shift is the vacuum step of a blank, which is the same stack with a layer of HfO₂, less this stack's.", "check_against_measurements": "This method missed its check: for six elements, differences between mean shifts were 0.32 V off, where 0.25 was allowed and predicting no change gives 0.44. That supports a large change's direction, and not its size. The other quantities are unchecked. No measured shift was compared for Rb. Measured with Y alone, in other stacks: −0.14 V for 0.1 nm of its oxide, and −0.22 V for 0.7 nm (Zheng et al., IEEE Transactions on Electron Devices, 2022).", "limits": "There is no silicon channel, gate metal or fixed charge, and the layer was put at the interface by hand. The potentials have no explicit long-range electrostatics. PET-MAD's energies favour large dipoles more than r²SCAN's do, so it probably exaggerates differences between layers. The slab's free faces can set its gap. The melt's height is fixed by an assumed volume for each oxide, which the added thickness mostly repeats.", "note": "This is one small glass. Its step scatters from glass to glass by 0.6 to 1.2 V, depending on the layer, so only the mean of many is a prediction. A state's shares are as the DFT code divides it among the atoms, and another division would give other shares.", "zero_of_the_shifts": "The blank only adds HfO₂ to HfO₂, which should shift nothing, yet its vacuum step lies 0.26 ± 0.05 V from that of the stack with no layer, for an unknown cause. So the zero of these shifts is unsure by about that much, and those from the blank were mostly more negative than the measured ones.", "threshold_shift_of_all_cells_V": {"mean": -1.668, "standard_error": 0.107, "cells": 122, "mean_from_the_stack_with_no_layer": -1.406}, "r2SCAN": {"vacuum_step_hafnia_less_silica_eV": -1.172, "slab_gap_eV": 3.857, "highest_filled_state_shares": {"O": 0.93, "Si": 0.05, "Hf": 0.0, "Rb": 0.02, "Y": 0.0}, "lowest_empty_state_shares": {"O": 0.5, "Si": 0.0, "Hf": 0.23, "Rb": 0.02, "Y": 0.25}, "threshold_shift_V": -0.508, "largest_force_left_eV_per_angstrom": 0.063, "dopants": {"Rb": {"effective_coordination_number": 6.44, "oxygen_bond_angstrom": 2.958, "share_of_its_oxygens_on_Si": 0.53, "share_of_its_oxygens_on_Hf": 0.61}, "Y": {"effective_coordination_number": 4.62, "oxygen_bond_angstrom": 2.233, "share_of_its_oxygens_on_Si": 0.2, "share_of_its_oxygens_on_Hf": 0.9}}, "Si_O_Si_bridges": 43, "oxygens_on_one_Si": 10, "O_O_bonds": 0}, "structure_from_the_learned_potentials": {"cell_angstrom": [10.5, 10.5, 30.0], "elements": "O O Si O O Si O Si Si O O O Si O O O O O O O O O O Si O O O O O Si Si O Si Si O O O O Si O O O O Si Si O Si Si Si O O Si Si O Si O O O Si O O O Si O Si O O Si O O O Si O O Hf O O O Hf O Hf O O O O O O Hf O O Hf O O O O O Hf O Hf O Hf O Hf O Hf Hf O Hf Hf Hf O Hf O O Hf O O Hf O Hf O Hf O O O O O O O O Hf Hf O Hf O O O O Hf O Hf O O O O Rb Y O O Rb O Rb Rb Y Rb O O Rb", "tags": "10111001000001111011110001100110010111100010001010000010110100100001101012122121121112211211112112221122221222212121212211221221111211122221121211111111111111", "positions_angstrom": [[6.84, 6.278, 11.083], [4.267, 9.809, 9.063], [2.818, 5.158, 12.649], [0.793, 1.064, 18.374], [0.694, 2.183, 11.611], [1.011, 0.326, 7.016], [6.202, 9.382, 7.143], [7.428, 8.158, 13.387], [4.406, 6.244, 7.485], [1.91, 1.123, 5.914], [3.037, 5.492, 7.875], [6.726, 3.792, 5.455], [10.164, 8.204, 6.903], [1.186, 6.732, 10.201], [7.311, 8.672, 11.824], [2.856, 3.736, 11.794], [8.542, 4.328, 11.559], [7.624, 4.59, 7.873], [2.377, 9.109, 10.698], [5.517, 5.839, 15.672], [3.093, 6.58, 11.818], [2.826, 1.274, 10.363], [8.337, 10.475, 8.133], [10.288, 6.881, 9.445], [7.386, 8.302, 9.182], [4.068, 4.924, 13.657], [7.165, 7.76, 16.567], [5.408, 3.419, 7.737], [9.9, 5.67, 8.439], [1.923, 2.718, 10.822], [5.423, 4.706, 14.466], [10.489, 1.35, 7.721], [3.357, 1.663, 6.441], [1.921, 7.634, 11.34], [8.288, 2.269, 6.802], [8.273, 6.695, 13.227], [0.933, 8.02, 12.56], [1.484, 5.425, 13.503], [7.623, 7.626, 10.608], [9.252, 4.658, 5.951], [2.946, 2.609, 7.722], [0.332, 9.541, 6.29], [8.075, 9.4, 14.165], [2.288, 4.052, 8.051], [7.985, 3.82, 6.483], [8.599, 2.178, 9.437], [7.912, 2.934, 10.766], [4.647, 9.438, 7.522], [2.797, 10.295, 9.622], [0.233, 6.815, 6.268], [1.908, 10.267, 8.24], [6.268, 4.406, 8.726], [8.918, 1.454, 8.04], [4.84, 5.424, 6.119], [7.601, 5.45, 12.287], [10.433, 8.205, 8.517], [10.378, 5.746, 18.495], [6.523, 3.65, 10.124], [7.622, 9.087, 7.797], [9.185, 7.191, 10.583], [4.16, 0.255, 6.669], [5.475, 5.844, 8.693], [9.315, 9.779, 15.224], [4.175, 7.852, 7.275], [10.364, 5.351, 6.907], [8.543, 8.26, 6.744], [1.026, 4.237, 7.049], [5.845, 7.466, 15.752], [4.678, 8.337, 16.418], [4.233, 2.712, 5.525], [7.63, 1.864, 11.859], [5.255, 3.833, 6.14], [8.053, 6.972, 19.663], [6.742, 0.713, 24.485], [7.653, 2.444, 20.445], [6.745, 4.213, 24.494], [1.491, 0.711, 24.485], [8.71, 0.044, 16.574], [2.786, 9.454, 24.116], [5.508, 5.577, 18.571], [9.667, 5.812, 20.302], [9.512, 2.461, 22.725], [7.772, 0.494, 19.637], [4.332, 2.62, 17.922], [2.222, 8.825, 18.93], [9.184, 7.713, 24.537], [6.79, 5.96, 22.533], [6.007, 4.132, 17.324], [6.024, 7.838, 14.136], [6.787, 9.463, 22.528], [9.364, 0.587, 18.372], [2.789, 1.668, 19.935], [5.186, 4.189, 20.915], [5.725, 7.658, 20.854], [6.791, 2.47, 22.531], [5.534, 3.39, 15.382], [0.676, 7.112, 14.391], [1.539, 5.957, 22.533], [2.789, 2.457, 24.119], [6.743, 7.714, 24.486], [0.89, 9.336, 20.222], [8.038, 4.519, 20.585], [8.038, 9.46, 24.111], [4.259, 9.456, 22.725], [0.125, 0.711, 23.011], [8.039, 2.459, 24.115], [0.153, 7.571, 20.91], [8.039, 5.96, 24.118], [2.788, 5.955, 24.12], [0.124, 7.71, 23.012], [3.932, 7.707, 24.543], [2.476, 1.889, 17.498], [3.937, 4.205, 24.545], [9.399, 2.428, 19.433], [5.373, 7.707, 23.015], [6.523, 2.88, 18.931], [4.261, 5.958, 22.732], [4.584, 2.464, 19.967], [1.491, 7.707, 24.488], [0.128, 4.21, 23.015], [5.602, 1.064, 20.855], [6.413, 5.834, 20.291], [9.184, 0.708, 24.536], [9.51, 9.461, 22.72], [2.524, 6.453, 17.295], [3.932, 0.702, 24.538], [1.541, 2.467, 22.532], [2.937, 0.103, 16.693], [1.7, 3.662, 18.718], [0.269, 4.249, 20.956], [2.807, 8.534, 16.963], [5.378, 4.21, 23.019], [0.025, 5.689, 15.774], [0.91, 2.473, 20.169], [0.258, 0.644, 20.941], [4.264, 2.46, 22.732], [1.537, 9.458, 22.529], [9.187, 4.208, 24.539], [5.373, 0.708, 23.013], [9.686, 9.292, 19.165], [1.336, 4.944, 17.151], [1.494, 4.21, 24.493], [1.876, 3.216, 16.174], [9.512, 5.96, 22.729], [1.755, 3.734, 9.545], [5.897, 0.452, 16.367], [8.854, 6.538, 17.022], [7.804, 4.662, 16.981], [10.315, 0.221, 14.475], [10.055, 3.064, 14.004], [2.058, 8.172, 15.165], [2.949, 6.236, 20.115], [9.628, 10.492, 11.608], [7.498, 9.016, 20.434], [2.22, 0.098, 13.667], [6.606, 4.722, 13.334], [9.824, 8.239, 15.577], [5.083, 2.046, 12.253]]}, "structure_after_r2SCAN": {"cell_angstrom": [10.5, 10.5, 30.0], "elements": "O O Si O O Si O Si Si O O O Si O O O O O O O O O O Si O O O O O Si Si O Si Si O O O O Si O O O O Si Si O Si Si Si O O Si Si O Si O O O Si O O O Si O Si O O Si O O O Si O O Hf O O O Hf O Hf O O O O O O Hf O O Hf O O O O O Hf O Hf O Hf O Hf O Hf Hf O Hf Hf Hf O Hf O O Hf O O Hf O Hf O Hf O O O O O O O O Hf Hf O Hf O O O O Hf O Hf O O O O Rb Y O O Rb O Rb Rb Y Rb O O Rb", "tags": "10111001000001111011110001100110010111100010001010000010110100100001101012122121121112211211112112221122221222212121212211221221111211122221121211111111111111", "positions_angstrom": [[6.896, 6.208, 10.993], [4.267, 9.809, 9.063], [2.986, 5.027, 12.468], [1.189, 0.634, 18.064], [0.764, 2.174, 11.591], [1.011, 0.326, 7.016], [6.202, 9.382, 7.143], [7.54, 8.0, 13.352], [4.406, 6.244, 7.485], [1.91, 1.123, 5.914], [3.037, 5.492, 7.875], [6.726, 3.792, 5.455], [10.164, 8.204, 6.903], [1.215, 6.669, 10.125], [7.296, 8.583, 11.832], [3.083, 3.611, 11.633], [8.65, 4.291, 11.423], [7.624, 4.59, 7.873], [2.417, 9.025, 10.644], [5.787, 5.531, 15.542], [3.222, 6.471, 11.651], [2.843, 1.215, 10.331], [8.337, 10.475, 8.133], [10.288, 6.881, 9.445], [7.386, 8.302, 9.182], [4.18, 4.85, 13.558], [7.537, 7.36, 16.428], [5.408, 3.419, 7.737], [9.9, 5.67, 8.439], [1.992, 2.666, 10.775], [5.547, 4.483, 14.296], [10.489, 1.35, 7.721], [3.357, 1.663, 6.441], [2.012, 7.52, 11.249], [8.288, 2.269, 6.802], [8.353, 6.553, 13.14], [1.054, 7.875, 12.493], [1.594, 5.205, 13.23], [7.634, 7.593, 10.584], [9.252, 4.658, 5.951], [2.946, 2.609, 7.722], [0.332, 9.541, 6.29], [8.286, 9.197, 14.096], [2.288, 4.052, 8.051], [7.985, 3.82, 6.483], [8.599, 2.178, 9.437], [7.937, 2.913, 10.749], [4.647, 9.438, 7.522], [2.796, 10.248, 9.607], [0.233, 6.815, 6.268], [1.908, 10.267, 8.24], [6.268, 4.406, 8.726], [8.918, 1.454, 8.04], [4.84, 5.424, 6.119], [7.682, 5.361, 12.168], [10.433, 8.205, 8.517], [10.75, 5.204, 18.244], [6.532, 3.62, 10.113], [7.622, 9.087, 7.797], [9.212, 7.211, 10.589], [4.16, 0.255, 6.669], [5.475, 5.844, 8.693], [9.592, 9.487, 15.089], [4.175, 7.852, 7.275], [10.364, 5.351, 6.907], [8.543, 8.26, 6.744], [1.026, 4.237, 7.049], [6.149, 7.125, 15.722], [5.06, 7.95, 16.553], [4.233, 2.712, 5.525], [7.7, 1.853, 11.866], [5.255, 3.833, 6.14], [8.458, 6.428, 19.36], [7.182, 0.148, 24.203], [8.056, 1.945, 20.181], [7.185, 3.647, 24.213], [1.931, 0.146, 24.204], [8.985, -0.285, 16.44], [3.226, 8.888, 23.835], [5.871, 5.039, 18.326], [10.072, 5.263, 20.051], [9.952, 1.895, 22.444], [8.259, -0.018, 19.527], [4.736, 2.13, 17.616], [2.634, 8.349, 18.74], [9.623, 7.147, 24.256], [7.23, 5.394, 22.252], [6.353, 3.636, 17.046], [6.163, 7.702, 14.154], [7.227, 8.897, 22.246], [9.788, 0.102, 18.196], [3.205, 1.189, 19.621], [5.664, 3.601, 20.635], [6.128, 7.097, 20.586], [7.231, 1.904, 22.25], [5.666, 3.097, 15.1], [0.936, 6.854, 14.257], [1.979, 5.392, 22.252], [3.229, 1.891, 23.837], [7.183, 7.148, 24.205], [1.268, 8.782, 19.999], [8.451, 3.996, 20.322], [8.478, 8.894, 23.83], [4.699, 8.89, 22.444], [0.565, 0.145, 22.73], [8.479, 1.893, 23.834], [0.556, 7.006, 20.641], [8.479, 5.394, 23.837], [3.227, 5.389, 23.839], [0.564, 7.144, 22.731], [4.372, 7.141, 24.262], [2.848, 1.482, 17.187], [4.377, 3.64, 24.264], [9.811, 1.945, 19.2], [5.813, 7.142, 22.734], [6.958, 2.328, 18.607], [4.701, 5.392, 22.451], [5.02, 1.904, 19.662], [1.93, 7.141, 24.207], [0.568, 3.645, 22.734], [5.99, 0.485, 20.559], [6.83, 5.292, 20.016], [9.623, 0.142, 24.255], [9.95, 8.896, 22.438], [2.863, 6.021, 17.033], [4.371, 0.136, 24.257], [1.981, 1.901, 22.25], [3.293, -0.325, 16.413], [2.105, 3.193, 18.419], [0.708, 3.726, 20.68], [3.148, 8.134, 16.785], [5.818, 3.644, 22.738], [0.34, 5.35, 15.577], [1.336, 1.967, 19.875], [0.681, 0.113, 20.64], [4.703, 1.894, 22.45], [1.977, 8.892, 22.248], [9.626, 3.642, 24.258], [5.812, 0.142, 22.732], [10.114, 8.747, 18.87], [1.69, 4.509, 16.872], [1.934, 3.644, 24.212], [2.235, 2.802, 15.859], [9.951, 5.394, 22.448], [1.749, 3.711, 9.533], [6.206, 0.047, 16.033], [9.186, 6.084, 16.863], [8.137, 4.207, 16.654], [10.579, -0.058, 14.34], [10.131, 2.858, 13.956], [2.43, 7.795, 14.964], [3.363, 5.687, 19.816], [9.711, 10.442, 11.582], [7.866, 8.479, 20.134], [2.492, -0.158, 13.588], [6.693, 4.56, 13.147], [10.104, 7.951, 15.424], [5.156, 1.768, 12.153]]}, "run_times": ["melt and quench of 2 cells with the learned potential PET-MAD, 64 runs (158 atoms): 3,027 to 5,849 s each on 4 vCPUs (AMD EPYC).", "r²SCAN relaxation, 123 runs (158 atoms): 144 to 1,060 s each on 16 vCPUs (AMD EPYC, Intel Xeon).", "HSE06 single point, 4 runs (158 atoms): 428 to 952 s each on 16 vCPUs (AMD EPYC, Intel Xeon)."]}